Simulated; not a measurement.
{"formula": "PtIrI6Br", "space_group": "P312", "property": "spin–orbit splittings at the band edges", "method": {"name": "r²SCAN with spin–orbit coupling", "program": "dft", "known_error": "In our tests on 11 semiconductors with no atom heavier than tellurium, r²SCAN's split-off energies were typically 5% under the measured ones (in Carrier and Wei, arXiv:cond-mat/0403409), while its gaps are usually too narrow, and its spin splittings have had only one test against measurement (Sakano et al., arXiv:1205.3005)."}, "notes": ["The bands, and so the gap, were made self-consistent with spin–orbit coupling, with no atom moved.", "Coordinates of k are in the reciprocal axes of the conventional cell.", "The remaining notes are on the crystal's structure and ground state.", "With spin–orbit coupling a gap in r²SCAN+rVV10 is usually too narrow, so it needn't be nearer the real one than the gap without."], "caution": "The crystal's structure or ground state is in some doubt; see the notes after the results.", "values": {"r²SCAN_gap_without_the_coupling_eV": 0.68, "r²SCAN_gap_with_the_coupling_eV": 0.57, "valence_top_at": "Γ", "conduction_bottom_at": "near k = (0.16, 0.16, 0.42)", "valence_spin_splitting_meV": 0, "valence_spin_splitting_coefficient_α_eV_Å": 0.08, "conduction_spin_splitting_meV": 59}, "structure": {"cell": {"a": 6.808, "c": 8.12}, "sites": [["Pt", "1a", 0, 0, 0], ["Ir", "1c", "1/3", "2/3", 0], ["I", "6l", 0.018, 0.3356, 0.813], ["Br", "1f", "2/3", "1/3", 0.5]], "relaxed_in": "r²SCAN+rVV10", "starting_structure": "a calculated one from the Alexandria database"}, "ground_state": {"method": "r²SCAN+rVV10", "program": "dft", "energy_above_hull_meV_per_atom": 70, "magnetic_order": "none"}, "notes_on_the_results": {"notes": ["Without the coupling, neither edge is a threefold level that lies clear of the other bands, so no split-off energy is given.", "Spins at the valence edge: the band's two branches lie within 1 meV of each other. Near Γ they part by 2αk, with a linear coefficient α of 0.08 eV Å across [0 0 1] and under 0.05 along it. The spins point towards the point or away from it, in a radial pattern. Their component along any one axis makes up at most 47% of their squared length, with each direction of k weighted by its splitting squared. Rashba's pattern makes up 0% of the spins' squared length, with the same weights.", "Spins at the conduction edge: the band's two branches lie 59 meV apart. The edge is a valley away from the k-points at which time reversal makes them meet, so it has no linear coefficient. Of such points the band comes nearest to the edge at A, 92 meV higher, near which its branches part by 2αk, with α of 0.47 eV Å along [0 0 1] and 0.12 across it.", "The remaining notes are on the crystal's structure and ground state.", "In our tests on compounds of Rh, Ir, Pd, Pt or Au with oxygen or a halogen, so narrow a gap in r²SCAN+rVV10 was typically 45 to 65% narrower than HSE06's, which may itself be too wide."]}, "run_times": {"this_property": ["r²SCAN single point, 2 runs (9 atoms): 17 s (48 k-points) and 32 s (150 k-points) on 4 vCPUs (Intel Xeon).", "r²SCAN single point with band energies, 3 runs (9 atoms, 81 k-points): from 47 s (bands at 36 k-points) to 64 s (bands at 67 k-points) on 4 vCPUs (Intel Xeon), summing to 2.6 min.", "r²SCAN+SOC single point with band energies (9 atoms, 4×4×4 k-mesh, with a search for the band edges over many further k-points): 46 s on 16 vCPUs (Intel Xeon).", "Together these used 26 vCPU-minutes."]}}